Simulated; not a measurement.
{"fragment": "Al(C2H5)3", "formula": "AlC6H15", "face": "Al₃Ta(110)", "about": "Part of a network of reactions for the thermal atomic layer deposition of Al3Ta on itself. The slab was cut from the crystal at rev-vdW-DF2's lattice (a = 3.846, c = 8.550 Å), and is 8.1 Å thick, with its lowest 57% of atoms held and Al outermost. In rev-vdW-DF2 it had the lowest surface energy of 23 endings of 9 low-index faces that aren't polar, each in its smallest cell, at chemical potentials midway between those of the film's equilibria with its two neighbouring solids. In rev-vdW-DF2's tests of this slab with Cl, CO and an adatom, a finer k-mesh than the energies' moved an energy of adsorption by up to 0.01 eV (0.7%), a wider cell (where the site was the same) by 0.01 eV (0.6%), and more held layers by 0.04 eV (2.3%), where the percentages are of those energies' mean size.", "method": "Plane-wave PAW DFT. rev-vdW-DF2 made the structures and vibrations, from starts that learned potentials proposed, and r²SCAN+rVV10, optB88-vdW and RPBE are single points on those structures. optB88-vdW is close kin to rev-vdW-DF2, so their agreement shows little, and RPBE has no dispersion, so it binds large fragments too weakly. A star marks what is adsorbed. Each fragment is alone in its cell on a clean face, where a film that grows is crowded and rough. Energies are electronic, with no zero-point energy unless they say so. The slab is Al66Ta18, with its lowest 48 atoms held, in a cell of 1.40 nm² by 27.5 Å, with a dipole correction. Its k-mesh is 2×2 shifted for structures and 3×3 for energies, which are extrapolated from a Gaussian smearing of 0.2 eV. Each energy had a search for lower electronic states. rev-vdW-DF2's also tested for a magnet, and the other methods have spin only where it found one. Free molecules and solids were relaxed in rev-vdW-DF2 too, in cells and meshes of their own, and each method has one cutoff for them and the slab. Atoms count as bonded within 1.22 times the sum of their covalent radii plus 0.1 Å, and hollows of different stacking aren't told apart. Wavenumbers are with the slab held still, so by the reduced mass the stretch of a bond to one of its atoms is too low, by up to about half where that atom is much the lighter.", "search": "The learned potential PET-MAD relaxed 112 starts, which were made by bringing the free molecule down onto the face, and as that could put its centre on the slab, 72 more that were docked. It then tried 96 changes to the lowest. Another learned potential relaxed 144 more starts. DFT relaxed 5 of the proposed structures.", "known_errors": ["Against 9 binding energies of H, O and small molecules on Ru, Rh and Ir, derived from measurements, the mean absolute error was 0.33 eV (29% of the mean size) in rev-vdW-DF2, 0.49 (43%) in r²SCAN+rVV10, 0.33 (29%) in optB88-vdW and 0.29 (25%) in RPBE. In rev-vdW-DF2, all of them were too strong. RPBE's error is mostly that of NH₃ and two alkanes, which it binds too weakly or not at all. In rev-vdW-DF2, 7 differences between them of over 0.2 eV (0.61 on average) were 25% off, and 100% had the right sign. So rev-vdW-DF2 missed our pass mark (0.2 eV and 25%, with differences under 50% off and 85% right in sign). Trends between faces are barely tested. No measured case had a halogen, a precursor or a large ligand, or was on Mo or a compound.", "In all 26 whole reactions that were checked against tabulated enthalpies (of metal halides, carbonyls and RuO₄), all four methods put the way from the gaseous precursor to the film too far uphill, by a mean 1.6 to 1.9 eV a molecule (47% to 57% of the mean size). Their spread doesn't show this error, and how it's shared among the steps is unknown.", "A random 75 early fragments were searched again, about three times as hard and from another seed. In rev-vdW-DF2 that found a state over 0.1 eV lower (3% of a mean formation energy) in 6 of them, by at most 0.8 eV. The larger ones among them had had about 50 to 65 starts on PET-MAD, where later ones have 112."], "first_starts_that_became_something_else_on_PET-MAD": {"Al(C2H5)2* + C2H5*": 34, "Al(C2H5)* + 2 C2H5*": 3}, "adsorption_energy_eV": {"reaction": "Al(C2H5)3(g) → Al(C2H5)3*", "rev-vdW-DF2": -1.42, "r²SCAN+rVV10": -1.61, "optB88-vdW": -1.39, "RPBE": -0.05, "range": "1.56 eV, 140% of their mean size (0.22 eV without RPBE)", "signs": "agree"}, "formation_energy_eV": {"reaction": "Al(solid) + 6 CH4(g) → Al(C2H5)3* + 4.5 H2(g)", "rev-vdW-DF2": 2.99, "r²SCAN+rVV10": 3.27, "optB88-vdW": 2.81, "RPBE": 4.91, "range": "2.10 eV, 60% of their mean size (0.46 eV without RPBE)", "signs": "agree"}, "desorption": {"about": "Whole, by detailed balance with an ideal gas, assuming that every collision sticks with no barrier, on 15 sites a nm². It may react sooner. The adsorbate's atoms vibrate harmonically on a rigid slab, with imaginary modes and those under 50 cm⁻¹ raised to that, which understates the entropy of what is loosely bound.", "°C": [200, 300, 400], "rev-vdW-DF2_zero_point_change_on_adsorbing_eV": 0.02, "free_energy_of_adsorption_at_10_Pa_eV": {"rev-vdW-DF2": [0.06, 0.36, 0.66], "r²SCAN+rVV10": [-0.13, 0.17, 0.47], "optB88-vdW": [0.09, 0.4, 0.69]}, "log10_rate_constant_per_s": {"rev-vdW-DF2": [4.6, 7.0, 8.8], "r²SCAN+rVV10": [2.5, 5.4, 7.3], "optB88-vdW": [4.9, 7.3, 9.0], "range": [2.4, 1.9, 1.7]}, "unbound_at_this_structure_or_too_weakly_bound_for_a_rate_in": ["RPBE"]}, "in_rev-vdW-DF2": {"bonded": "Al to 2 Al and 1 Ta; C to 1 Al (×2)", "bonds_to_the_slab_Å": {"Al1–Al(s)": [2.6, 2.69], "Al1–Ta(s)": [2.78], "C2–Al(s)": [2.13], "C9–Al(s)": [2.21]}, "own_bonds_Å": {"Al1–C2": 2.46, "C2–C5": 1.54, "Al1–C9": 2.25, "C9–C12": 1.54, "Al1–C16": 2.0, "C16–C19": 1.53}, "bader_charge_e": -1.04, "bader_charges_e": {"Al1": 1.34, "C2": -0.73, "C5": 0.02, "C9": -0.81, "C12": 0.03, "C16": -0.64, "C19": 0.03}, "work_function_eV": {"clean": 4.01, "with_it": 3.66}, "d_band_centre_of_the_bonded_atoms_when_clean_eV": 0.47, "largest_move_of_a_slab_atom_Å": 0.19, "wavenumbers_cm-1": "39 62 68 84 99 108 119 138 141 168 178 189 209 231 248 266 302 306 361 373 504 562 573 614 880 885 891 930 945 948 967 982 986 1164 1169 1171 1192 1205 1215 1355 1357 1362 1380 1386 1397 1415 1418 1440 1441 1444 1448 2851 2873 2881 2886 2888 2893 2917 2925 2940 2943 2955 2975 2977 2985 2992", "poses_and_their_eV_above_it_on_the_structures_mesh": [["Al to 2 Al and 1 Ta; C to 1 Al (×2)", 0.0], ["Al to 2 Al and 1 Ta; C to 1 Al (×2)", 0.02]], "structure_Å": "Al1 0.00 0.00 1.53; C2 -1.82 -1.48 2.28; H3 -1.33 -0.81 3.02; H4 -2.85 -1.06 2.26; C5 -1.84 -2.89 2.89; H6 -2.20 -2.89 3.93; H7 -2.49 -3.56 2.31; H8 -0.84 -3.35 2.89; C9 1.39 -1.59 2.32; H10 1.53 -2.68 2.20; H11 0.60 -1.56 3.09; C12 2.68 -0.97 2.90; H13 2.70 0.13 2.83; H14 2.82 -1.24 3.96; H15 3.58 -1.33 2.37; C16 0.08 1.22 3.11; H17 0.28 0.62 4.02; H18 0.97 1.87 2.99; C19 -1.15 2.10 3.34; H20 -1.05 2.75 4.23; H21 -2.07 1.50 3.47; H22 -1.33 2.78 2.49; Ta(s) -0.14 0.44 -1.21; Al(s) 1.30 -1.75 0.12; Al(s) -1.57 -1.71 0.18"}, "doubts": ["Some of these results are doubtful; see the notes after them."], "notes_on_the_results": {"doubts": ["In DFT 1 of its 5 starts didn't stay whole, and the lowest of those became Al(C2H5)2* + C2H5*, so this minimum may be a high and short-lived one, whose energy is no guide to how strongly the face binds it."]}, "run_times": ["a search for a fragment's poses with the learned potential PET-MAD (106 atoms): 1,658 s on 16 vCPUs (AMD EPYC).", "relaxations with a learned potential, and not DFT (106 atoms): 29 s on one shared H100.", "rev-vdW-DF2 relaxation of a slab, 6 runs (84 to 106 atoms): 35 to 275 s each on 16 vCPUs (AMD EPYC).", "rev-vdW-DF2 single point on a slab, with a search for lower electronic states, 3 runs (84 to 106 atoms): 17 to 393 s each on 16 vCPUs (AMD EPYC, Intel Xeon).", "r²SCAN+rVV10 single point on a slab, with a search for lower electronic states, 2 runs (84 to 106 atoms): 101 to 388 s each on 16 vCPUs (AMD EPYC, Intel Xeon).", "optB88-vdW single point on a slab, with a search for lower electronic states, 2 runs (84 to 106 atoms): 38 to 51 s each on 16 vCPUs (AMD EPYC).", "RPBE single point on a slab, with a search for lower electronic states, 2 runs (84 to 106 atoms): 43 to 44 s each on 16 vCPUs (AMD EPYC).", "rev-vdW-DF2 force constants of an adsorbate by finite differences in the DFT code, 4 runs (106 atoms): 529 to 931 s each on 16 vCPUs (AMD EPYC)."]}